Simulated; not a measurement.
{"material": "amorphous Ti₀.₈Nb₀.₂O₂.₁ on GaN", "family": "amorphous insulators on GaN and silicon carbide", "design": {"channel": "GaN", "host": "Ti", "guest": "Nb", "share": 0.2, "nitrogen": 0}, "what": "one periodic stack of amorphous Ti₀.₈Nb₀.₂O₂.₁ and GaN(0001), with two interfaces", "formula": "Ga120Nb6Ti24H18N120O72", "method": "Quenched from the melt with the learned potential PET-MAD, and partly relaxed in r²SCAN with the channel's inner planes held. The barriers use this stack's line-up, HSE06 edges for the channel, and dielectric-dependent PBE0 edges for the vibrating glass. The channel is two mirrored halves, whose backs are capped with hydrogen and face each other across a gap.", "check_against_measurements": {"summary": "Barriers for holes were compared with 18 photoemission values from three groups, mostly of simple oxides on GaN. A change of insulator within one group's values was 0.63 eV off, against 1.03 eV for predicting no change, but among the metal oxides alone it was hardly better than predicting no change. Barriers for electrons failed the same check (1.6 eV off, no better than no change), and oxynitrides, the interface's own dipole and the other properties are unchecked.", "properties": {"barrier for holes": {"bar": "missed, with an error in a change of 0.63 eV, where 0.5 was allowed and predicting no change gives 1.03", "least_change_taken_as_resolved": "0.65 eV"}}, "failed": {"barrier for electrons": "an error in a change of 1.63 eV, against a bar of 0.50 and 1.60 for predicting no change"}}, "known_limit": "Against 12 measured cases on GaN and SiC, ten of this method's conduction edges were within about 0.8 eV, as often high as low. MgO's was about 3 eV too low, and that of an oxide of Al and Ti 1.5 eV too high. So a change in the barrier for electrons between insulators was no better than predicting none.", "caveats": ["By our own rule, a cell is partly crystallised if its cations' strongest Bragg peak is over half a perfect crystal's. Glassy ones have 0.15 to 0.4 of it, and some lie between.", "The hybrid's gaps of these glasses can miss those of real films by about 2 eV either way. Silica's is 9.9 eV against a measured 8.9 (Afanas'ev and Stesmans, 2000), and MgO's barriers on GaN are 2.3 eV for holes and 0.1 for electrons, against a measured 1.2 and 2.8 (Supardan and colleagues, 2019)."], "against_photoemission": "This very pair wasn't compared. In the check's TiO₂ on GaN, the insulator's conduction edge over the channel's valence edge is 0.53 eV above one group's measured value, and the barrier for holes is 0.34 eV above one group's measured value. This design may miss by another amount.", "quench_ps": 13.8, "partly_crystallised": false, "strongest_bragg_peak_of_the_cations": 0.288, "barriers_ev": {"electrons": 0.777, "holes": 0.737}, "r2scan_gap_at_one_k_point_ev": 2.405, "largest_force_left_ev_angstrom": 0.07, "structure_from_learned_potential": {"lattice_angstrom": [[9.567, 5.524, 0.0], [-9.567, 5.524, 0.0], [0.0, 0.0, 43.811]], "sites_fractional": [["Ga", 0.9951, 0.4971, 0.6386], ["Ga", 0.1625, 0.8347, 0.6388], ["Ga", 0.997, 0.0061, 0.64], ["Ga", 0.1642, 0.3339, 0.6401], ["Ga", 0.3289, 0.6678, 0.6403], ["Ga", 0.3306, 0.167, 0.6392], ["Ga", 0.4976, 0.498, 0.6397], ["Ga", 0.671, 0.8359, 0.6411], ["Ga", 0.491, 0.9986, 0.6427], ["Ga", 0.6609, 0.3308, 0.6417], ["Ga", 0.8313, 0.6676, 0.641], ["Ga", 0.8263, 0.168, 0.6403], ["N", 0.1621, 0.6669, 0.6252], ["N", 0.3303, 0.0003, 0.6249], ["N", 0.1658, 0.1693, 0.6251], ["N", 0.3319, 0.5022, 0.6261], ["N", 0.4997, 0.8345, 0.6282], ["N", 0.4982, 0.3324, 0.6249], ["N", 0.6633, 0.6662, 0.626], ["N", 0.83, 0.0036, 0.6249], ["N", 0.6586, 0.1646, 0.6261], ["N", 0.8277, 0.498, 0.6266], ["N", 0.9955, 0.8371, 0.626], ["N", 0.996, 0.3296, 0.6251], ["Ga", 0.1663, 0.6668, 0.5808], ["Ga", 0.3338, 0.0004, 0.581], ["Ga", 0.1667, 0.167, 0.581], ["Ga", 0.3334, 0.5002, 0.5813], ["Ga", 0.5006, 0.8342, 0.5822], ["Ga", 0.5002, 0.333, 0.581], ["Ga", 0.6663, 0.6668, 0.5815], ["Ga", 0.833, 0.0007, 0.581], ["Ga", 0.6653, 0.1663, 0.5817], ["Ga", 0.8319, 0.4993, 0.5816], ["Ga", 0.9992, 0.834, 0.5813], ["Ga", 0.9994, 0.332, 0.5809], ["N", 0.0, 0.5, 0.5665], ["N", 0.1667, 0.8333, 0.5665], ["N", 0.0, 0.0, 0.5665], ["N", 0.1667, 0.3333, 0.5665], ["N", 0.3333, 0.6667, 0.5665], ["N", 0.3333, 0.1667, 0.5665], ["N", 0.5, 0.5, 0.5665], ["N", 0.6667, 0.8333, 0.5665], ["N", 0.5, 0.0, 0.5665], ["N", 0.6667, 0.3333, 0.5665], ["N", 0.8333, 0.6667, 0.5665], ["N", 0.8333, 0.1667, 0.5665], ["Ga", 0.0, 0.5, 0.5219], ["Ga", 0.1667, 0.8333, 0.5219], ["Ga", 0.0, 0.0, 0.5219], ["Ga", 0.1667, 0.3333, 0.5219], ["Ga", 0.3333, 0.6667, 0.5219], ["Ga", 0.3333, 0.1667, 0.5219], ["Ga", 0.5, 0.5, 0.5219], ["Ga", 0.6667, 0.8333, 0.5219], ["Ga", 0.5, 0.0, 0.5219], ["Ga", 0.6667, 0.3333, 0.5219], ["Ga", 0.8333, 0.6667, 0.5219], ["Ga", 0.8333, 0.1667, 0.5219], ["N", 0.1667, 0.6667, 0.5073], ["N", 0.3333, 1.0, 0.5073], ["N", 0.1667, 0.1667, 0.5073], ["N", 0.3333, 0.5, 0.5073], ["N", 0.5, 0.8333, 0.5073], ["N", 0.5, 0.3333, 0.5073], ["N", 0.6667, 0.6667, 0.5073], ["N", 0.8333, 1.0, 0.5073], ["N", 0.6667, 0.1667, 0.5073], ["N", 0.8333, 0.5, 0.5073], ["N", 0.0, 0.8333, 0.5073], ["N", 1.0, 0.3333, 0.5073], ["Ga", 0.1667, 0.6667, 0.4626], ["Ga", 0.3333, 1.0, 0.4626], ["Ga", 0.1667, 0.1667, 0.4626], ["Ga", 0.3333, 0.5, 0.4626], ["Ga", 0.5, 0.8333, 0.4626], ["Ga", 0.5, 0.3333, 0.4626], ["Ga", 0.6667, 0.6667, 0.4626], ["Ga", 0.8333, 1.0, 0.4626], ["Ga", 0.6667, 0.1667, 0.4626], ["Ga", 0.8333, 0.5, 0.4626], ["Ga", 0.0, 0.8333, 0.4626], ["Ga", 1.0, 0.3333, 0.4626], ["N", 0.0, 0.5, 0.448], ["N", 0.1667, 0.8333, 0.448], ["N", 0.0, 0.0, 0.448], ["N", 0.1667, 0.3333, 0.448], ["N", 0.3333, 0.6667, 0.448], ["N", 0.3333, 0.1667, 0.448], ["N", 0.5, 0.5, 0.448], ["N", 0.6667, 0.8333, 0.448], ["N", 0.5, 0.0, 0.448], ["N", 0.6667, 0.3333, 0.448], ["N", 0.8333, 0.6667, 0.448], ["N", 0.8333, 0.1667, 0.448], ["Ga", 0.0, 0.5, 0.4033], ["Ga", 0.1667, 0.8333, 0.4033], ["Ga", 0.0, 0.0, 0.4033], ["Ga", 0.1667, 0.3333, 0.4033], ["Ga", 0.3333, 0.6667, 0.4033], ["Ga", 0.3333, 0.1667, 0.4033], ["Ga", 0.5, 0.5, 0.4033], ["Ga", 0.6667, 0.8333, 0.4033], ["Ga", 0.5, 0.0, 0.4033], ["Ga", 0.6667, 0.3333, 0.4033], ["Ga", 0.8333, 0.6667, 0.4033], ["Ga", 0.8333, 0.1667, 0.4033], ["N", 0.1667, 0.6667, 0.3887], ["N", 0.3333, 1.0, 0.3887], ["N", 0.1667, 0.1667, 0.3887], ["N", 0.3333, 0.5, 0.3887], ["N", 0.5, 0.8333, 0.3887], ["N", 0.5, 0.3333, 0.3887], ["N", 0.6667, 0.6667, 0.3887], ["N", 0.8333, 1.0, 0.3887], ["N", 0.6667, 0.1667, 0.3887], ["N", 0.8333, 0.5, 0.3887], ["N", 0.0, 0.8333, 0.3887], ["N", 1.0, 0.3333, 0.3887], ["H", 0.3333, 1.0, 0.3654], ["H", 0.1667, 0.1667, 0.3654], ["H", 0.3333, 0.5, 0.3654], ["H", 0.5, 0.8333, 0.3654], ["H", 0.6667, 0.6667, 0.3654], ["H", 0.6667, 0.1667, 0.3654], ["H", 0.8333, 0.5, 0.3654], ["H", 0.0, 0.8333, 0.3654], ["H", 1.0, 0.3333, 0.3654], ["Ga", 0.0037, 0.5055, 0.0015], ["Ga", 0.1697, 0.8445, 0.9992], ["Ga", 0.0011, 0.0055, 0.0005], ["Ga", 0.1694, 0.3386, 0.999], ["Ga", 0.3455, 0.674, 0.9964], ["Ga", 0.3401, 0.1718, 0.9986], ["Ga", 0.5014, 0.5061, 0.0068], ["Ga", 0.6701, 0.8444, 0.9973], ["Ga", 0.4994, 0.0015, 0.0002], ["Ga", 0.6755, 0.3383, 0.9984], ["Ga", 0.84, 0.6751, 0.001], ["Ga", 0.8331, 0.1704, 0.0027], ["N", 0.1758, 0.6755, 0.0117], ["N", 0.3355, 0.0061, 0.0154], ["N", 0.173, 0.173, 0.0131], ["N", 0.3344, 0.5048, 0.0151], ["N", 0.5046, 0.8379, 0.0145], ["N", 0.5072, 0.3405, 0.0137], ["N", 0.6692, 0.6751, 0.0131], ["N", 0.8346, 0.004, 0.0155], ["N", 0.6646, 0.1695, 0.0151], ["N", 0.8356, 0.5062, 0.015], ["N", 0.0044, 0.8408, 0.0161], ["N", 0.0037, 0.337, 0.0153], ["Ga", 0.1692, 0.669, 0.058], ["Ga", 0.3334, 0.0005, 0.0592], ["Ga", 0.1678, 0.1675, 0.0584], ["Ga", 0.3317, 0.5008, 0.0598], ["Ga", 0.5007, 0.8337, 0.0586], ["Ga", 0.5009, 0.3324, 0.0593], ["Ga", 0.6688, 0.67, 0.0594], ["Ga", 0.8333, 0.9998, 0.0594], ["Ga", 0.6656, 0.1665, 0.0594], ["Ga", 0.8332, 0.5003, 0.0593], ["Ga", 0.0015, 0.8349, 0.0597], ["Ga", 0.0008, 0.3336, 0.0595], ["N", 0.0, 0.5, 0.0739], ["N", 0.1667, 0.8333, 0.0739], ["N", 0.0, 0.0, 0.0739], ["N", 0.1667, 0.3333, 0.0739], ["N", 0.3333, 0.6667, 0.0739], ["N", 0.3333, 0.1667, 0.0739], ["N", 0.5, 0.5, 0.0739], ["N", 0.6667, 0.8333, 0.0739], ["N", 0.5, 0.0, 0.0739], ["N", 0.6667, 0.3333, 0.0739], ["N", 0.8333, 0.6667, 0.0739], ["N", 0.8333, 0.1667, 0.0739], ["Ga", 0.0, 0.5, 0.1186], ["Ga", 0.1667, 0.8333, 0.1186], ["Ga", 0.0, 0.0, 0.1186], ["Ga", 0.1667, 0.3333, 0.1186], ["Ga", 0.3333, 0.6667, 0.1186], ["Ga", 0.3333, 0.1667, 0.1186], ["Ga", 0.5, 0.5, 0.1186], ["Ga", 0.6667, 0.8333, 0.1186], ["Ga", 0.5, 0.0, 0.1186], ["Ga", 0.6667, 0.3333, 0.1186], ["Ga", 0.8333, 0.6667, 0.1186], ["Ga", 0.8333, 0.1667, 0.1186], ["N", 0.1667, 0.6667, 0.1332], ["N", 0.3333, 1.0, 0.1332], ["N", 0.1667, 0.1667, 0.1332], ["N", 0.3333, 0.5, 0.1332], ["N", 0.5, 0.8333, 0.1332], ["N", 0.5, 0.3333, 0.1332], ["N", 0.6667, 0.6667, 0.1332], ["N", 0.8333, 1.0, 0.1332], ["N", 0.6667, 0.1667, 0.1332], ["N", 0.8333, 0.5, 0.1332], ["N", 0.0, 0.8333, 0.1332], ["N", 1.0, 0.3333, 0.1332], ["Ga", 0.1667, 0.6667, 0.1778], ["Ga", 0.3333, 1.0, 0.1778], ["Ga", 0.1667, 0.1667, 0.1778], ["Ga", 0.3333, 0.5, 0.1778], ["Ga", 0.5, 0.8333, 0.1778], ["Ga", 0.5, 0.3333, 0.1778], ["Ga", 0.6667, 0.6667, 0.1778], ["Ga", 0.8333, 1.0, 0.1778], ["Ga", 0.6667, 0.1667, 0.1778], ["Ga", 0.8333, 0.5, 0.1778], ["Ga", 0.0, 0.8333, 0.1778], ["Ga", 1.0, 0.3333, 0.1778], ["N", 0.0, 0.5, 0.1925], ["N", 0.1667, 0.8333, 0.1925], ["N", 0.0, 0.0, 0.1925], ["N", 0.1667, 0.3333, 0.1925], ["N", 0.3333, 0.6667, 0.1925], ["N", 0.3333, 0.1667, 0.1925], ["N", 0.5, 0.5, 0.1925], ["N", 0.6667, 0.8333, 0.1925], ["N", 0.5, 0.0, 0.1925], ["N", 0.6667, 0.3333, 0.1925], ["N", 0.8333, 0.6667, 0.1925], ["N", 0.8333, 0.1667, 0.1925], ["Ga", 0.0, 0.5, 0.2371], ["Ga", 0.1667, 0.8333, 0.2371], ["Ga", 0.0, 0.0, 0.2371], ["Ga", 0.1667, 0.3333, 0.2371], ["Ga", 0.3333, 0.6667, 0.2371], ["Ga", 0.3333, 0.1667, 0.2371], ["Ga", 0.5, 0.5, 0.2371], ["Ga", 0.6667, 0.8333, 0.2371], ["Ga", 0.5, 0.0, 0.2371], ["Ga", 0.6667, 0.3333, 0.2371], ["Ga", 0.8333, 0.6667, 0.2371], ["Ga", 0.8333, 0.1667, 0.2371], ["N", 0.1667, 0.6667, 0.2517], ["N", 0.3333, 1.0, 0.2517], ["N", 0.1667, 0.1667, 0.2517], ["N", 0.3333, 0.5, 0.2517], ["N", 0.5, 0.8333, 0.2517], ["N", 0.5, 0.3333, 0.2517], ["N", 0.6667, 0.6667, 0.2517], ["N", 0.8333, 1.0, 0.2517], ["N", 0.6667, 0.1667, 0.2517], ["N", 0.8333, 0.5, 0.2517], ["N", 0.0, 0.8333, 0.2517], ["N", 1.0, 0.3333, 0.2517], ["H", 0.3333, 1.0, 0.275], ["H", 0.1667, 0.1667, 0.275], ["H", 0.3333, 0.5, 0.275], ["H", 0.5, 0.8333, 0.275], ["H", 0.6667, 0.6667, 0.275], ["H", 0.6667, 0.1667, 0.275], ["H", 0.8333, 0.5, 0.275], ["H", 0.0, 0.8333, 0.275], ["H", 1.0, 0.3333, 0.275], ["O", 0.9984, 0.0661, 0.6799], ["O", 0.9763, 0.2382, 0.9203], ["O", 0.4399, 0.3728, 0.915], ["Ti", 0.6729, 0.5767, 0.7631], ["Ti", 0.8826, 0.3416, 0.9356], ["O", 0.4966, 0.1935, 0.7955], ["O", 0.6553, 0.9864, 0.7241], ["O", 0.1906, 0.257, 0.892], ["O", 0.2473, 0.9081, 0.9025], ["O", 0.8655, 0.7201, 0.9608], ["O", 0.9769, 0.4799, 0.9608], ["O", 0.9959, 0.1864, 0.7276], ["O", 0.3909, 0.1799, 0.9579], ["Ti", 0.3932, 0.4001, 0.8772], ["O", 0.3281, 0.2913, 0.7327], ["O", 0.7231, 0.5607, 0.8058], ["O", 0.1971, 0.3738, 0.9582], ["O", 0.4799, 0.6971, 0.8332], ["Ti", 0.0496, 0.1023, 0.873], ["Ti", 0.8416, 0.0397, 0.7064], ["O", 0.9367, 0.7456, 0.9039], ["Ti", 0.4136, 0.2893, 0.7694], ["O", 0.3518, 0.9636, 0.8404], ["O", 0.5704, 0.5294, 0.8601], ["O", 0.9774, 0.007, 0.9588], ["Ti", 0.1692, 0.3878, 0.9191], ["O", 0.7799, 0.7845, 0.8517], ["O", 0.6429, 0.7043, 0.9095], ["Ti", 0.7547, 0.6428, 0.89], ["O", 0.5004, 0.1464, 0.9097], ["O", 0.2638, 0.1702, 0.7923], ["Nb", 0.2679, 0.9779, 0.7117], ["Ti", 0.1438, 0.1947, 0.7099], ["Ti", 0.2887, 0.5822, 0.8371], ["O", 0.965, 0.4229, 0.8428], ["O", 0.2802, 0.4252, 0.8459], ["O", 0.1376, 0.0403, 0.8469], ["O", 0.4575, 0.4725, 0.7818], ["O", 0.6143, 0.6431, 0.7303], ["O", 0.1708, 0.8564, 0.6801], ["O", 0.4458, 0.1324, 0.7288], ["O", 0.8561, 0.6749, 0.7452], ["O", 0.6917, 0.8917, 0.9558], ["O", 0.8273, 0.3438, 0.894], ["Ti", 0.5614, 0.3145, 0.9264], ["O", 0.8347, 0.6733, 0.6823], ["O", 0.446, 0.8218, 0.8957], ["O", 0.6287, 0.2963, 0.6846], ["Ti", 0.4813, 0.7029, 0.9194], ["O", 0.1768, 0.3531, 0.6827], ["Nb", 0.3179, 0.1099, 0.8291], ["Ti", 0.6594, 0.1824, 0.794], ["O", 0.7326, 0.0535, 0.8981], ["O", 0.295, 0.6529, 0.6824], ["O", 0.6754, 0.7461, 0.7857], ["O", 0.2424, 0.5651, 0.7973], ["O", 0.4122, 0.6702, 0.958], ["O", 0.0789, 0.4884, 0.9098], ["O", 0.6912, 0.2134, 0.7484], ["O", 0.8247, 0.9103, 0.7364], ["O", 0.8736, 0.5829, 0.858], ["Ti", 0.8044, 0.1938, 0.8669], ["O", 0.6637, 0.0129, 0.7852], ["O", 0.1626, 0.8952, 0.9581], ["O", 0.7016, 0.4821, 0.9086], ["O", 0.4059, 0.255, 0.8549], ["O", 0.9394, 0.1541, 0.8541], ["O", 0.194, 0.6645, 0.861], ["Ti", 0.483, 0.3273, 0.7045], ["O", 0.4589, 0.9981, 0.6847], ["O", 0.2468, 0.4765, 0.738], ["O", 0.3244, 0.1749, 0.6816], ["Nb", 0.8301, 0.0349, 0.9312], ["O", 0.3477, 0.5354, 0.9008], ["Ti", 0.6474, 0.8795, 0.7609], ["Ti", 0.3613, 0.5721, 0.7682], ["O", 0.7824, 0.1532, 0.6825], ["O", 0.0633, 0.5679, 0.7341], ["Nb", 0.64, 0.6712, 0.828], ["Ti", 0.8711, 0.5218, 0.8172], ["Ti", 0.3195, 0.8481, 0.8747], ["O", 0.5909, 0.4007, 0.7447], ["O", 0.9996, 0.4634, 0.6792], ["Ti", 0.9891, 0.521, 0.8755], ["O", 0.7334, 0.8565, 0.6815], ["O", 0.0133, 0.6525, 0.7943], ["O", 0.1406, 0.0318, 0.7232], ["O", 0.7968, 0.3629, 0.7956], ["Nb", 0.1541, 0.5104, 0.7038], ["Ti", 0.0345, 0.6904, 0.7539], ["Ti", 0.9919, 0.8547, 0.9378], ["O", 0.6868, 0.1601, 0.837], ["Nb", 0.6224, 0.1385, 0.7114], ["O", 0.816, 0.1712, 0.9605], ["Ti", 0.7749, 0.7497, 0.7102], ["Ti", 0.3605, 0.0178, 0.9365], ["O", 0.4486, 0.9575, 0.9599], ["O", 0.4594, 0.7537, 0.758], ["O", 0.5025, 0.4633, 0.6809], ["O", 0.6941, 0.3303, 0.9565], ["O", 0.2013, 0.8479, 0.7444], ["O", 0.9452, 0.9831, 0.9045]]}, "structure_after_r2scan": {"lattice_angstrom": [[9.567, 5.524, 0.0], [-9.567, 5.524, 0.0], [0.0, 0.0, 43.811]], "sites_fractional": [["Ga", 0.9964, 0.4944, 0.639], ["Ga", 0.1628, 0.8317, 0.6386], ["Ga", 0.9976, 0.0023, 0.6398], ["Ga", 0.1645, 0.3307, 0.6402], ["Ga", 0.3292, 0.6645, 0.6406], ["Ga", 0.3309, 0.164, 0.6394], ["Ga", 0.4981, 0.4947, 0.6401], ["Ga", 0.6715, 0.8321, 0.6413], ["Ga", 0.4914, 0.9953, 0.6426], ["Ga", 0.6616, 0.3274, 0.6418], ["Ga", 0.8316, 0.6639, 0.6407], ["Ga", 0.827, 0.1646, 0.6404], ["N", 0.1632, 0.6642, 0.6253], ["N", 0.3309, 0.998, 0.625], ["N", 0.1663, 0.1665, 0.6252], ["N", 0.3325, 0.4991, 0.6263], ["N", 0.5002, 0.8314, 0.6283], ["N", 0.4989, 0.3294, 0.6252], ["N", 0.6636, 0.6629, 0.6261], ["N", 0.8307, 0.0006, 0.6252], ["N", 0.6593, 0.1615, 0.6263], ["N", 0.8286, 0.4945, 0.6266], ["N", 0.9958, 0.8337, 0.6258], ["N", 0.9964, 0.3266, 0.6252], ["Ga", 0.1664, 0.6664, 0.581], ["Ga", 0.3339, 0.0003, 0.581], ["Ga", 0.1668, 0.1668, 0.581], ["Ga", 0.3335, 0.4999, 0.5815], ["Ga", 0.5006, 0.8337, 0.5823], ["Ga", 0.5003, 0.3328, 0.5811], ["Ga", 0.6662, 0.6663, 0.5815], ["Ga", 0.833, 0.0004, 0.5811], ["Ga", 0.6654, 0.166, 0.5817], ["Ga", 0.8321, 0.4989, 0.5816], ["Ga", 0.9992, 0.8336, 0.5812], ["Ga", 0.9995, 0.3317, 0.581], ["N", 0.0, 0.5, 0.5665], ["N", 0.1667, 0.8333, 0.5665], ["N", 0.0, 0.0, 0.5665], ["N", 0.1667, 0.3333, 0.5665], ["N", 0.3333, 0.6667, 0.5665], ["N", 0.3333, 0.1667, 0.5665], ["N", 0.5, 0.5, 0.5665], ["N", 0.6667, 0.8333, 0.5665], ["N", 0.5, 0.0, 0.5665], ["N", 0.6667, 0.3333, 0.5665], ["N", 0.8333, 0.6667, 0.5665], ["N", 0.8333, 0.1667, 0.5665], ["Ga", 0.0, 0.5, 0.5219], ["Ga", 0.1667, 0.8333, 0.5219], ["Ga", 0.0, 0.0, 0.5219], ["Ga", 0.1667, 0.3333, 0.5219], ["Ga", 0.3333, 0.6667, 0.5219], ["Ga", 0.3333, 0.1667, 0.5219], ["Ga", 0.5, 0.5, 0.5219], ["Ga", 0.6667, 0.8333, 0.5219], ["Ga", 0.5, 0.0, 0.5219], ["Ga", 0.6667, 0.3333, 0.5219], ["Ga", 0.8333, 0.6667, 0.5219], ["Ga", 0.8333, 0.1667, 0.5219], ["N", 0.1667, 0.6667, 0.5073], ["N", 0.3333, 1.0, 0.5073], ["N", 0.1667, 0.1667, 0.5073], ["N", 0.3333, 0.5, 0.5073], ["N", 0.5, 0.8333, 0.5073], ["N", 0.5, 0.3333, 0.5073], ["N", 0.6667, 0.6667, 0.5073], ["N", 0.8333, 1.0, 0.5073], ["N", 0.6667, 0.1667, 0.5073], ["N", 0.8333, 0.5, 0.5073], ["N", 0.0, 0.8333, 0.5073], ["N", 1.0, 0.3333, 0.5073], ["Ga", 0.1667, 0.6667, 0.4626], ["Ga", 0.3333, 1.0, 0.4626], ["Ga", 0.1667, 0.1667, 0.4626], ["Ga", 0.3333, 0.5, 0.4626], ["Ga", 0.5, 0.8333, 0.4626], ["Ga", 0.5, 0.3333, 0.4626], ["Ga", 0.6667, 0.6667, 0.4626], ["Ga", 0.8333, 1.0, 0.4626], ["Ga", 0.6667, 0.1667, 0.4626], ["Ga", 0.8333, 0.5, 0.4626], ["Ga", 0.0, 0.8333, 0.4626], ["Ga", 1.0, 0.3333, 0.4626], ["N", 0.0, 0.5, 0.448], ["N", 0.1667, 0.8333, 0.448], ["N", 0.0, 0.0, 0.448], ["N", 0.1667, 0.3333, 0.448], ["N", 0.3333, 0.6667, 0.448], ["N", 0.3333, 0.1667, 0.448], ["N", 0.5, 0.5, 0.448], ["N", 0.6667, 0.8333, 0.448], ["N", 0.5, 0.0, 0.448], ["N", 0.6667, 0.3333, 0.448], ["N", 0.8333, 0.6667, 0.448], ["N", 0.8333, 0.1667, 0.448], ["Ga", 0.0, 0.5, 0.4033], ["Ga", 0.1667, 0.8333, 0.4033], ["Ga", 0.0, 0.0, 0.4033], ["Ga", 0.1667, 0.3333, 0.4033], ["Ga", 0.3333, 0.6667, 0.4033], ["Ga", 0.3333, 0.1667, 0.4033], ["Ga", 0.5, 0.5, 0.4033], ["Ga", 0.6667, 0.8333, 0.4033], ["Ga", 0.5, 0.0, 0.4033], ["Ga", 0.6667, 0.3333, 0.4033], ["Ga", 0.8333, 0.6667, 0.4033], ["Ga", 0.8333, 0.1667, 0.4033], ["N", 0.1667, 0.6667, 0.3887], ["N", 0.3333, 1.0, 0.3887], ["N", 0.1667, 0.1667, 0.3887], ["N", 0.3333, 0.5, 0.3887], ["N", 0.5, 0.8333, 0.3887], ["N", 0.5, 0.3333, 0.3887], ["N", 0.6667, 0.6667, 0.3887], ["N", 0.8333, 1.0, 0.3887], ["N", 0.6667, 0.1667, 0.3887], ["N", 0.8333, 0.5, 0.3887], ["N", 0.0, 0.8333, 0.3887], ["N", 1.0, 0.3333, 0.3887], ["H", 0.3333, 1.0, 0.3654], ["H", 0.1667, 0.1667, 0.3654], ["H", 0.3333, 0.5, 0.3654], ["H", 0.5, 0.8333, 0.3654], ["H", 0.6667, 0.6667, 0.3654], ["H", 0.6667, 0.1667, 0.3654], ["H", 0.8333, 0.5, 0.3654], ["H", 0.0, 0.8333, 0.3654], ["H", 1.0, 0.3333, 0.3654], ["Ga", 0.0018, 0.501, 0.0002], ["Ga", 0.1694, 0.8398, 0.9992], ["Ga", 0.0005, 0.0012, 0.0008], ["Ga", 0.1697, 0.3353, 0.9996], ["Ga", 0.3475, 0.6709, 0.9965], ["Ga", 0.3382, 0.1672, 0.9982], ["Ga", 0.4997, 0.5046, 0.0054], ["Ga", 0.6694, 0.8402, 0.9979], ["Ga", 0.4982, 0.9977, 0.0008], ["Ga", 0.6716, 0.3359, 0.9999], ["Ga", 0.8389, 0.6712, 0.001], ["Ga", 0.8326, 0.1682, 0.0014], ["N", 0.175, 0.6707, 0.0112], ["N", 0.3344, 0.0026, 0.0155], ["N", 0.1716, 0.1688, 0.0133], ["N", 0.333, 0.5018, 0.0155], ["N", 0.5048, 0.8347, 0.0149], ["N", 0.5028, 0.3376, 0.0138], ["N", 0.669, 0.6718, 0.0134], ["N", 0.8347, 0.0025, 0.0152], ["N", 0.6651, 0.1664, 0.0149], ["N", 0.8363, 0.5035, 0.0151], ["N", 0.0039, 0.837, 0.016], ["N", 0.0028, 0.334, 0.0148], ["Ga", 0.1688, 0.668, 0.0577], ["Ga", 0.3331, 0.0002, 0.0592], ["Ga", 0.1677, 0.1669, 0.0584], ["Ga", 0.3319, 0.5005, 0.0598], ["Ga", 0.5006, 0.8333, 0.0589], ["Ga", 0.5, 0.3324, 0.0592], ["Ga", 0.6683, 0.6692, 0.0592], ["Ga", 0.8332, 0.0001, 0.0593], ["Ga", 0.666, 0.166, 0.0593], ["Ga", 0.8338, 0.5004, 0.0593], ["Ga", 0.0013, 0.8343, 0.0596], ["Ga", 0.0005, 0.3332, 0.0592], ["N", 0.0, 0.5, 0.0739], ["N", 0.1667, 0.8333, 0.0739], ["N", 0.0, 0.0, 0.0739], ["N", 0.1667, 0.3333, 0.0739], ["N", 0.3333, 0.6667, 0.0739], ["N", 0.3333, 0.1667, 0.0739], ["N", 0.5, 0.5, 0.0739], ["N", 0.6667, 0.8333, 0.0739], ["N", 0.5, 0.0, 0.0739], ["N", 0.6667, 0.3333, 0.0739], ["N", 0.8333, 0.6667, 0.0739], ["N", 0.8333, 0.1667, 0.0739], ["Ga", 0.0, 0.5, 0.1186], ["Ga", 0.1667, 0.8333, 0.1186], ["Ga", 0.0, 0.0, 0.1186], ["Ga", 0.1667, 0.3333, 0.1186], ["Ga", 0.3333, 0.6667, 0.1186], ["Ga", 0.3333, 0.1667, 0.1186], ["Ga", 0.5, 0.5, 0.1186], ["Ga", 0.6667, 0.8333, 0.1186], ["Ga", 0.5, 0.0, 0.1186], ["Ga", 0.6667, 0.3333, 0.1186], ["Ga", 0.8333, 0.6667, 0.1186], ["Ga", 0.8333, 0.1667, 0.1186], ["N", 0.1667, 0.6667, 0.1332], ["N", 0.3333, 1.0, 0.1332], ["N", 0.1667, 0.1667, 0.1332], ["N", 0.3333, 0.5, 0.1332], ["N", 0.5, 0.8333, 0.1332], ["N", 0.5, 0.3333, 0.1332], ["N", 0.6667, 0.6667, 0.1332], ["N", 0.8333, 1.0, 0.1332], ["N", 0.6667, 0.1667, 0.1332], ["N", 0.8333, 0.5, 0.1332], ["N", 0.0, 0.8333, 0.1332], ["N", 1.0, 0.3333, 0.1332], ["Ga", 0.1667, 0.6667, 0.1778], ["Ga", 0.3333, 1.0, 0.1778], ["Ga", 0.1667, 0.1667, 0.1778], ["Ga", 0.3333, 0.5, 0.1778], ["Ga", 0.5, 0.8333, 0.1778], ["Ga", 0.5, 0.3333, 0.1778], ["Ga", 0.6667, 0.6667, 0.1778], ["Ga", 0.8333, 1.0, 0.1778], ["Ga", 0.6667, 0.1667, 0.1778], ["Ga", 0.8333, 0.5, 0.1778], ["Ga", 0.0, 0.8333, 0.1778], ["Ga", 1.0, 0.3333, 0.1778], ["N", 0.0, 0.5, 0.1925], ["N", 0.1667, 0.8333, 0.1925], ["N", 0.0, 0.0, 0.1925], ["N", 0.1667, 0.3333, 0.1925], ["N", 0.3333, 0.6667, 0.1925], ["N", 0.3333, 0.1667, 0.1925], ["N", 0.5, 0.5, 0.1925], ["N", 0.6667, 0.8333, 0.1925], ["N", 0.5, 0.0, 0.1925], ["N", 0.6667, 0.3333, 0.1925], ["N", 0.8333, 0.6667, 0.1925], ["N", 0.8333, 0.1667, 0.1925], ["Ga", 0.0, 0.5, 0.2371], ["Ga", 0.1667, 0.8333, 0.2371], ["Ga", 0.0, 0.0, 0.2371], ["Ga", 0.1667, 0.3333, 0.2371], ["Ga", 0.3333, 0.6667, 0.2371], ["Ga", 0.3333, 0.1667, 0.2371], ["Ga", 0.5, 0.5, 0.2371], ["Ga", 0.6667, 0.8333, 0.2371], ["Ga", 0.5, 0.0, 0.2371], ["Ga", 0.6667, 0.3333, 0.2371], ["Ga", 0.8333, 0.6667, 0.2371], ["Ga", 0.8333, 0.1667, 0.2371], ["N", 0.1667, 0.6667, 0.2517], ["N", 0.3333, 1.0, 0.2517], ["N", 0.1667, 0.1667, 0.2517], ["N", 0.3333, 0.5, 0.2517], ["N", 0.5, 0.8333, 0.2517], ["N", 0.5, 0.3333, 0.2517], ["N", 0.6667, 0.6667, 0.2517], ["N", 0.8333, 1.0, 0.2517], ["N", 0.6667, 0.1667, 0.2517], ["N", 0.8333, 0.5, 0.2517], ["N", 0.0, 0.8333, 0.2517], ["N", 1.0, 0.3333, 0.2517], ["H", 0.3333, 1.0, 0.275], ["H", 0.1667, 0.1667, 0.275], ["H", 0.3333, 0.5, 0.275], ["H", 0.5, 0.8333, 0.275], ["H", 0.6667, 0.6667, 0.275], ["H", 0.6667, 0.1667, 0.275], ["H", 0.8333, 0.5, 0.275], ["H", 0.0, 0.8333, 0.275], ["H", 1.0, 0.3333, 0.275], ["O", 0.0007, 0.0526, 0.6805], ["O", 0.9922, 0.2202, 0.9199], ["O", 0.4471, 0.3662, 0.9155], ["Ti", 0.679, 0.5644, 0.7631], ["Ti", 0.9106, 0.3342, 0.932], ["O", 0.5069, 0.1818, 0.7964], ["O", 0.6575, 0.9772, 0.7239], ["O", 0.2044, 0.2406, 0.8918], ["O", 0.2551, 0.8931, 0.9024], ["O", 0.8625, 0.7065, 0.9604], ["O", 0.9718, 0.4668, 0.9595], ["O", 0.9998, 0.1741, 0.7278], ["O", 0.3764, 0.1608, 0.9573], ["Ti", 0.4064, 0.3859, 0.8763], ["O", 0.3316, 0.2814, 0.7331], ["O", 0.7336, 0.5509, 0.8051], ["O", 0.2039, 0.363, 0.9586], ["O", 0.4914, 0.6861, 0.8349], ["Ti", 0.0598, 0.0868, 0.8734], ["Ti", 0.8455, 0.0308, 0.7063], ["O", 0.9434, 0.7267, 0.904], ["Ti", 0.4189, 0.2736, 0.7692], ["O", 0.3656, 0.9514, 0.8409], ["O", 0.583, 0.5151, 0.8595], ["O", 0.9804, 0.9948, 0.959], ["Ti", 0.1874, 0.3727, 0.9189], ["O", 0.7921, 0.7704, 0.852], ["O", 0.6536, 0.6869, 0.9104], ["Ti", 0.7624, 0.6254, 0.8898], ["O", 0.5073, 0.1311, 0.9111], ["O", 0.2727, 0.1537, 0.7926], ["Nb", 0.2727, 0.9681, 0.7114], ["Ti", 0.1485, 0.1816, 0.7102], ["Ti", 0.3014, 0.5712, 0.8372], ["O", 0.9989, 0.4322, 0.8386], ["O", 0.2931, 0.4134, 0.8467], ["O", 0.1511, 0.0282, 0.8478], ["O", 0.4649, 0.457, 0.7818], ["O", 0.6156, 0.6334, 0.731], ["O", 0.1709, 0.8502, 0.6798], ["O", 0.4487, 0.1235, 0.7295], ["O", 0.8587, 0.6629, 0.7446], ["O", 0.6969, 0.883, 0.9563], ["O", 0.846, 0.3269, 0.8908], ["Ti", 0.5671, 0.3041, 0.9262], ["O", 0.8327, 0.6613, 0.682], ["O", 0.4591, 0.8105, 0.898], ["O", 0.6292, 0.2887, 0.6846], ["Ti", 0.4921, 0.6885, 0.9206], ["O", 0.1762, 0.3424, 0.6829], ["Nb", 0.3309, 0.096, 0.8294], ["Ti", 0.669, 0.1707, 0.7941], ["O", 0.74, 0.0311, 0.8979], ["O", 0.2968, 0.6444, 0.6828], ["O", 0.6768, 0.7319, 0.7859], ["O", 0.258, 0.5527, 0.7975], ["O", 0.4267, 0.6572, 0.9599], ["O", 0.0898, 0.4677, 0.9095], ["O", 0.6954, 0.2038, 0.7483], ["O", 0.8264, 0.8991, 0.7362], ["O", 0.8871, 0.5676, 0.8572], ["Ti", 0.8081, 0.1659, 0.8671], ["O", 0.6733, 0.0028, 0.7848], ["O", 0.16, 0.8769, 0.9578], ["O", 0.7102, 0.459, 0.906], ["O", 0.4197, 0.2398, 0.8558], ["O", 0.952, 0.1423, 0.8541], ["O", 0.2118, 0.6554, 0.8624], ["Ti", 0.4866, 0.3214, 0.7044], ["O", 0.46, 0.9917, 0.6848], ["O", 0.2553, 0.4712, 0.7378], ["O", 0.325, 0.1675, 0.6819], ["Nb", 0.8396, 0.0214, 0.9321], ["O", 0.3583, 0.5246, 0.9012], ["Ti", 0.652, 0.8678, 0.7602], ["Ti", 0.3744, 0.5621, 0.7675], ["O", 0.7863, 0.1451, 0.6826], ["O", 0.0621, 0.5495, 0.7351], ["Nb", 0.6517, 0.6603, 0.828], ["Ti", 0.8855, 0.5127, 0.8159], ["Ti", 0.3355, 0.8381, 0.8758], ["O", 0.5961, 0.3904, 0.7438], ["O", 0.0038, 0.4607, 0.6794], ["Ti", 0.0065, 0.5096, 0.8729], ["O", 0.7333, 0.8468, 0.6816], ["O", 0.0238, 0.6476, 0.7932], ["O", 0.1451, 0.0211, 0.7243], ["O", 0.8078, 0.3515, 0.7954], ["Nb", 0.1573, 0.4988, 0.7037], ["Ti", 0.039, 0.679, 0.7525], ["Ti", 0.993, 0.8382, 0.9375], ["O", 0.6952, 0.1437, 0.8366], ["Nb", 0.6257, 0.13, 0.7115], ["O", 0.826, 0.1665, 0.9589], ["Ti", 0.7741, 0.738, 0.71], ["Ti", 0.3628, 0.0065, 0.9367], ["O", 0.4465, 0.9441, 0.9611], ["O", 0.4649, 0.7457, 0.758], ["O", 0.5043, 0.4586, 0.6813], ["O", 0.6769, 0.3268, 0.959], ["O", 0.2091, 0.8334, 0.7429], ["O", 0.9533, 0.9659, 0.9047]]}, "definitions": "The barrier for holes is the channel's valence edge less the insulator's, and that for electrons is the insulator's conduction edge less the channel's. By our own rule, the glass's valence edge passes over one filled level for every 20 anions, which in oxides usually puts it 0.2 to 0.7 eV under the highest, and with nitrogen can put it further. Its conduction edge passes over up to as many empty levels that are spread over fewer than ten atoms.", "run_times": ["r²SCAN and HSE06 on the channel's crystal (4 atoms): 11 s on 16 vCPUs (Intel Xeon).", "melt, quench and vibrations of the glass with PET-MAD, 6 runs (93 atoms): 1,350 to 1,424 s each on 4 vCPUs (AMD EPYC).", "r²SCAN relaxation of the glass in the DFT code, 6 runs (93 atoms): 85 to 488 s each on 16 vCPUs (AMD EPYC, Intel Xeon).", "levels of the glass in the DFT code, once with HSE06 and twice with dielectric-dependent PBE0, 6 runs (93 atoms): 209 to 400 s each on 16 vCPUs (AMD EPYC, Intel Xeon).", "melt and quench of the insulator on the channel with PET-MAD, 10 runs (270 atoms): 705 to 1,493 s each on 16 vCPUs (AMD EPYC, Intel Xeon).", "r²SCAN relaxation of the stack in the DFT code, 10 runs (360 atoms): 375 to 621 s each on 16 vCPUs (AMD EPYC, Intel Xeon)."]}